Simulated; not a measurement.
{"formula": "Ag2Nb4O7(SeO3)4", "space_group": "P-1", "property": "electric field gradients and quadrupole couplings", "method": {"name": "r²SCAN", "program": "dft", "known_error": "In our tests on 74 crystals, 83 quadrupole couplings of various elements lay typically 10% from the measured ones, and within 25% four times in five, though small ones can be far off."}, "notes": ["The gradients are for atoms at rest. Vzz is the tensor's principal value of largest size. A coupling is the size of eQVzz/h, for the isotope's tabulated quadrupole moment Q (Stone, IAEA, INDC(NDS)-0833, 2021). A site's number counts its element's sites in the structure's order.", "The remaining notes are on the crystal's structure and ground state.", "r²SCAN puts Cu's and Ag's filled d levels too high, so such a compound's gap is typically 0.8 to 1.5 eV too narrow, and can close."], "caution": "Some of these results are doubtful; see the notes after them.", "structure": {"cell": {"a": 3.951, "b": 10.208, "c": 10.978, "alpha": 73.55, "beta": 89.85, "gamma": 81.72}, "sites": [["Ag", "2i", 0.3037, 0.5556, 0.365], ["Nb", "2i", 0.0703, 0.9461, 0.1812], ["Nb", "2i", 0.1685, 0.686, 0.7978], ["Se", "2i", 0.1552, 0.3238, 0.9154], ["Se", "2i", 0.2059, 0.2121, 0.5115], ["O", "1a", 0, 0, 0], ["O", "2i", 0.0431, 0.8713, 0.8035], ["O", "2i", 0.0668, 0.8566, 0.3749], ["O", "2i", 0.1046, 0.7351, 0.1748], ["O", "2i", 0.1104, 0.7306, 0.611], ["O", "2i", 0.1487, 0.6212, 0.9903], ["O", "2i", 0.1942, 0.4753, 0.8047], ["O", "2i", 0.2386, 0.3626, 0.5392], ["O", "2i", 0.3729, 0.3238, 0.2034], ["O", "2i", 0.4672, 0.0738, 0.8079]], "relaxed_in": "r²SCAN", "starting_structure": "a guess, made by putting other elements into another crystal's structure, and relaxing or resizing it with learned potentials"}, "values": {"sites": {"Ag": {"Vzz_1e21_V_per_m2": -5.01, "asymmetry": 0.98}, "Nb1": {"Vzz_1e21_V_per_m2": -5.75, "asymmetry": 0.81, "Vzz_axis": "at 12° to its shortest bond (to O)", "isotope": "93Nb", "quadrupole_coupling_size_MHz": 44.5, "highest_NQR_line_MHz": 7.0}, "Nb2": {"Vzz_1e21_V_per_m2": -6.73, "asymmetry": 0.19, "Vzz_axis": "towards a neighbouring O", "isotope": "93Nb", "quadrupole_coupling_size_MHz": 52.0, "highest_NQR_line_MHz": 8.65}, "Se1": {"Vzz_1e21_V_per_m2": -34.4, "asymmetry": 0.13}, "Se2": {"Vzz_1e21_V_per_m2": -36.5, "asymmetry": 0.21}, "O1": {"Vzz_1e21_V_per_m2": -2.73, "asymmetry": 0.99, "isotope": "17O", "quadrupole_coupling_size_MHz": 1.69, "highest_NQR_line_MHz": 0.447}, "O2": {"Vzz_1e21_V_per_m2": -2.58, "asymmetry": 0.86, "isotope": "17O", "quadrupole_coupling_size_MHz": 1.6, "highest_NQR_line_MHz": 0.432}, "O3": {"Vzz_1e21_V_per_m2": 13.3, "asymmetry": 0.13, "isotope": "17O", "quadrupole_coupling_size_MHz": 8.2, "highest_NQR_line_MHz": 2.45}, "O4": {"Vzz_1e21_V_per_m2": 13.5, "asymmetry": 0.32, "isotope": "17O", "quadrupole_coupling_size_MHz": 8.36, "highest_NQR_line_MHz": 2.46}, "O5": {"Vzz_1e21_V_per_m2": 12.4, "asymmetry": 0.03, "isotope": "17O", "quadrupole_coupling_size_MHz": 7.65, "highest_NQR_line_MHz": 2.29}, "O6": {"Vzz_1e21_V_per_m2": 13.2, "asymmetry": 0.14, "isotope": "17O", "quadrupole_coupling_size_MHz": 8.2, "highest_NQR_line_MHz": 2.45}, "O7": {"Vzz_1e21_V_per_m2": 14.2, "asymmetry": 0.28, "isotope": "17O", "quadrupole_coupling_size_MHz": 8.79, "highest_NQR_line_MHz": 2.6}, "O8": {"Vzz_1e21_V_per_m2": 14.2, "asymmetry": 0.2, "isotope": "17O", "quadrupole_coupling_size_MHz": 8.77, "highest_NQR_line_MHz": 2.61}, "O9": {"Vzz_1e21_V_per_m2": -1.06, "asymmetry": 0.99, "isotope": "17O", "quadrupole_coupling_size_MHz": 0.656, "highest_NQR_line_MHz": 0.174}, "O10": {"Vzz_1e21_V_per_m2": 0.98, "asymmetry": 0.94, "isotope": "17O", "quadrupole_coupling_size_MHz": 0.606, "highest_NQR_line_MHz": 0.162}}}, "ground_state": {"method": "r²SCAN", "program": "dft", "energy_above_hull_meV_per_atom": 0, "magnetic_order": "none"}, "notes_on_the_results": {"notes": ["By Löwdin's projections, Nb1's d orbitals hold 3.00 electrons, and dxy + dx²−y² − (dxz + dyz)/2 − dz² is −0.11, with z along the axis of Vzz; Nb2's d orbitals hold 3.00 electrons, and dxy + dx²−y² − (dxz + dyz)/2 − dz² is −0.13, with z along the axis of Vzz. These counts move charge from anions to cations, so they compare only between sites with like neighbours, and to about 0.03 electron. A positive imbalance makes Vzz more positive, but uneven p orbitals, which aren't counted, often outweigh it.", "Where the asymmetry is near 1, Vzz's sign and axis say little."]}, "run_times": {"this_property": ["r²SCAN single point with electric field gradients (29 atoms, 120 k-points): 22 s on 16 vCPUs (AMD EPYC).", "r²SCAN single point (29 atoms, 120 k-points): 42 s on 16 vCPUs (AMD EPYC).", "Together these used 17 vCPU-minutes."]}}